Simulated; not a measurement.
{"formula": "C12H36Cl2MoP4", "space_group": "I-42m", "property": "orbital make-up of the electronic states", "method": {"name": "r²SCAN+rVV10, with Löwdin's projections of the states", "program": "our DFT code", "known_error": "In our tests on 61 crystals, our DFT code and VASP agreed within 0.05 eV on a centre and 1 point on a share nine times in ten, but another choice of orbitals often changes a share by 10 to 60% of itself, and typically moves a centre by 0.1 eV, or by 0.3 for an early metal's d and 0.7 for a metal's p."}, "notes": ["Our DFT code projects the states on free atoms' orbitals, made orthogonal by Löwdin's method, and our own script averages over energy, so counts and shares are approximate.", "A shell's centre is the mean energy of the middle 80% of its filled states, over all its element's atoms, and its marks are the means around their 10% and 90% points. Its count includes its share of the bonds, so a formally empty shell has one too.", "Energies are from the valence-band top, and states are counted down to −12 eV, or −17 for Mo 4d, C 2p, P 3p and Cl 3p. A shell may have gaps between its marks, so its centre is a mean and needn't be a level. Weight in a distant band can pull a mark far out, and the centre too.", "The shares of the highest filled and the lowest empty state are means over any states that are degenerate with them. Those within 0.3 eV can differ, since a flatter band nearby can outweigh that state.", "The rest of the states lies in shells that aren't named, such as most elements' outer s, or in no orbital, as between the atoms. Most metals' empty p shells aren't projected on, so their neighbours' counts and shares take in part of that weight.", "The remaining notes are on the crystal's structure and ground state.", "Without a U, the gap in r²SCAN+rVV10 of a compound with moments on an open d shell can be several times too narrow.", "r²SCAN+rVV10 can choose the wrong magnetic order, or give one to a crystal that really has none."], "caution": "The crystal's structure or ground state is in some doubt; see the notes after the results.", "values": {"filled_shells": {"Mo 4d": {"electrons_per_atom": 5.3, "centre_eV": -1.71, "lower_mark_eV": -5.3, "upper_mark_eV": -0.1}, "C 2p": {"electrons_per_atom": 3.6, "centre_eV": null, "lower_mark_eV": null, "upper_mark_eV": -4.3}, "P 3p": {"electrons_per_atom": 2.9, "centre_eV": null, "lower_mark_eV": null, "upper_mark_eV": -2.2}, "H 1s": {"electrons_per_atom": 0.6, "centre_eV": -6.52, "lower_mark_eV": -8.5, "upper_mark_eV": -4.5}, "Cl 3p": {"electrons_per_atom": 5.6, "centre_eV": -3.4, "lower_mark_eV": -4.6, "upper_mark_eV": -2.3}}, "shares_within_0.3_eV_of_the_valence_band_top_percent": {"Mo 4d": 71, "Cl 3p": 12, "C 2p": 6, "P 3p": 4, "H 1s": 1, "the rest": 5}, "shares_within_0.3_eV_of_the_conduction_band_bottom_percent": {"Mo 4d": 70, "Cl 3p": 9, "P 3p": 6, "C 2p": 5, "H 1s": 2, "the rest": 8}, "shares_of_the_highest_filled_state_percent": {"Mo 4d": 76, "C 2p": 11, "P 3p": 4, "H 1s": 2, "the rest": 7}, "shares_of_the_lowest_empty_state_percent": {"Mo 4d": 67, "Cl 3p": 9, "P 3p": 7, "C 2p": 6, "H 1s": 3, "the rest": 9}, "other_spins_edge_below_the_valence_band_top_eV": 0.18, "other_spins_edge_above_the_conduction_band_bottom_eV": 1.14, "top_and_bottom_have_opposite_spins": false}, "structure": {"cell": {"a": 9.385, "c": 11.92}, "sites": [["Mo", "2a", 0, 0, 0], ["C", "8i", 0.2283, 0.2283, 0.4163], ["C", "16j", 0.1293, 0.3378, 0.1197], ["P", "8i", 0.1846, 0.1846, 0.0348], ["H", "8i", 0.1496, 0.1496, 0.4437], ["H", "16j", 0.056, 0.4047, 0.0725], ["H", "16j", 0.0738, 0.2981, 0.1938], ["H", "16j", 0.0988, 0.2786, 0.6454], ["H", "16j", 0.1758, 0.3083, 0.3646], ["Cl", "4e", 0, 0, 0.2081]], "relaxed_in": "r²SCAN+rVV10", "starting_structure": "a calculated one from the Materials Project"}, "ground_state": {"method": "r²SCAN+rVV10", "program": "our DFT code", "energy_above_hull_meV_per_atom": 42, "magnetic_order": "ferromagnetic", "kind_of_order_is_decided_in_this_method": false}, "notes_on_the_results": {"notes": ["Part of C 2p lies far down, among the s bands, which pull its lower mark down to −8.7 eV, and can pull its centre too, which comes out at −6.33 eV, so neither is given as a value.", "Part of P 3p lies far down, among the s bands, which pull its lower mark down to −12.8 eV, and can pull its centre too, which comes out at −5.42 eV, so neither is given as a value.", "The remaining notes are on the crystal's structure and ground state.", "The magnetic order is undecided, since the lowest states are too close to rank with confidence. The spins lie 8.9 Å or more apart and hardly couple, so they would be paramagnetic at all but the lowest temperatures.", "The gap depends on the order: in r²SCAN+rVV10 and on the same k-points, another state, with opposed spins and no net moment, has a gap that is 0.08 eV wider."]}, "run_times": {"this_property": ["Our DFT code, r²SCAN+rVV10 single point with density of states (55 atoms, 4×4×4 k-mesh, 9×9×9 k-mesh for the density of states, spin-polarised): 2.6 min on 16 vCPUs (AMD EPYC)."]}}